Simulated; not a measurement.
{"formula": "Na2TeI6", "space_group": "R-3", "property": "spin–orbit splittings at the band edges", "method": {"name": "r²SCAN with spin–orbit coupling", "program": "dft", "known_error": "In our tests on 11 semiconductors with no atom heavier than tellurium, r²SCAN's split-off energies were typically 5% under the measured ones (in Carrier and Wei, arXiv:cond-mat/0403409), while its gaps are usually too narrow, and its spin splittings have had only one test against measurement (Sakano et al., arXiv:1205.3005)."}, "notes": ["The bands, and so the gap, were made self-consistent with spin–orbit coupling, with no atom moved.", "The crystal has an inversion, which with time reversal keeps every level twofold, so no band's spins are split.", "Coordinates of k are in the reciprocal axes of the conventional cell.", "The remaining notes are on the crystal's structure and ground state.", "The gap of a halide in r²SCAN+rVV10 is typically 25 to 35% too narrow, by our tests.", "With spin–orbit coupling a gap in r²SCAN+rVV10 is usually too narrow, so it needn't be nearer the real one than the gap without."], "values": {"r²SCAN_gap_without_the_coupling_eV": 2.16, "r²SCAN_gap_with_the_coupling_eV": 1.76, "valence_top_at": "near k = (0, 0, 0.62)", "conduction_bottom_at": "Γ", "valence_spin_splitting_meV": 0, "valence_spin_splitting_coefficient_α_eV_Å": 0, "conduction_spin_splitting_meV": 0, "conduction_spin_splitting_coefficient_α_eV_Å": 0}, "structure": {"cell": {"a": 7.66, "c": 20.3}, "sites": [["Na", "6c", 0, 0, 0.326], ["Te", "3a", 0, 0, 0], ["I", "18f", 0.0166, 0.3208, 0.0864]], "relaxed_in": "r²SCAN+rVV10", "starting_structure": "a calculated one, made by putting other elements into a structure from the Materials Project or the Crystallography Open Database and relaxing it with the learned potential PET-OMat"}, "ground_state": {"method": "r²SCAN+rVV10", "program": "dft", "energy_above_hull_meV_per_atom": 0, "magnetic_order": "none"}, "notes_on_the_results": {"notes": ["Without the coupling, the conduction edge at the zone-boundary point k = (0.5, 0, 0.5) has three levels within 576 meV. With it, the second pair of levels there lies 422 meV higher than the first, and the third 744 meV higher. The closest fit to one threefold level has a split-off energy of 407 meV. That doesn't count as a value, since levels so far apart may be unrelated, and fit by chance.", "Without the coupling, the valence edge isn't a threefold level that lies clear of the other bands, so it gets no split-off energy."]}, "run_times": {"this_property": ["r²SCAN single point, 2 runs (9 atoms): 5 s (3×3×3 k-mesh) and 21 s (5×5×5 k-mesh) on 4 vCPUs.", "r²SCAN single point with band energies, 3 runs (9 atoms, 3×3×3 k-mesh): from 14 s (bands at 30 k-points) to 15 s (bands at 15 k-points) on 4 vCPUs, summing to 44 s.", "r²SCAN single point with band energies (9 atoms, 3×3×3 k-mesh, bands at 83 k-points): 10 s on 16 vCPUs (AMD EPYC).", "r²SCAN+SOC single point with band energies (9 atoms, 3×3×3 k-mesh, with a search for the band edges over many further k-points): 9 s on 16 vCPUs (AMD EPYC).", "Together these used 9.7 vCPU-minutes."]}}